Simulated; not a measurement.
{"formula": "Y6AuTe2", "space_group": "P-62m", "property": "plasma frequency and Fermi velocity", "method": {"name": "r²SCAN+rVV10", "program": "The DFT code and BoltzTraP2 26.3.1", "known_error": "In our tests on 28 metals, its plasma frequencies missed the measured ones by 13% in the median and were mostly too high, most of all in the magnets Fe and FeSn, at 1.7 and 2.6 times the measured."}, "notes": ["BoltzTraP2 interpolated the bands from 90 irreducible k-points. The sums over the Fermi surface are at 300 K, without spin–orbit coupling. The plasma frequency is Drude's, unscreened. All electrons are taken to have one mean free path λ, which isn't calculated. Correlations that make electrons heavier are left out.", "These are the figures of the magnetic order that is given, and can change much with that order."], "caution": "The crystal's structure or ground state is in some doubt; see the notes after the results.", "values": {"plasma_frequency_eV": 2.32, "rms_fermi_velocity_1e5_m_per_s": 2.43, "resistivity_times_mean_free_path_1e-16_ohm_m2": 24.6, "lowest_plasma_frequency_eV": 1.36, "highest_plasma_frequency_eV": 3.52, "resistivity_times_mean_free_path_along_best_axis_1e-16_ohm_m2": 11.0, "resistivity_times_mean_free_path_along_worst_axis_1e-16_ohm_m2": 63.7, "spin_polarisation_of_current_percent": 25}, "structure": {"cell": {"a": 8.402, "c": 4.019}, "sites": [["Y", "3f", 0.4016, 0, 0], ["Y", "3g", 0.7499, 0, 0.5], ["Au", "1a", 0, 0, 0], ["Te", "2d", "1/3", "2/3", 0.5]], "relaxed_in": "r²SCAN+rVV10", "starting_structure": "a calculated one from the Open Quantum Materials Database"}, "ground_state": {"method": "r²SCAN+rVV10", "program": "dft", "energy_above_hull_meV_per_atom": 40, "magnetic_order": "ferromagnetic", "kind_of_order_is_decided_in_this_method": false}, "notes_on_the_results": {"notes": ["The plasma frequency is 1.36 eV in the ab plane and 3.52 along c, with a root mean square of 2.32.", "The resistivity times λ is 63.7 × 10⁻¹⁶ Ω m² in the ab plane and 11.0 along c, with a harmonic mean of 24.6.", "The mean plasma frequency is 1.83 eV for the majority spin and 1.42 eV for the minority spin, which add in squares. In these sums the two spins have 0.42 and 0.53 states per eV and atom, with root-mean-square velocities of 2.88 and 1.99 × 10⁵ m/s. With one relaxation time, the current's spin polarisation is 25%, in favour of the majority spin.", "The remaining notes are on the crystal's structure and ground state.", "The crystal lies 40 meV per atom above another structure of this formula, one built by analogy with a form of Y₆AgTe₂, in space group Pnma.", "The magnetic order is undecided, since the lowest states are too close to rank with confidence. DFT often gives a metal weak moments that the real one lacks, so this one's may not be real."]}, "run_times": {"this_property": ["r²SCAN+rVV10 single point with band energies, 3 runs (9 atoms, 432 k-points, spin-polarised): from 27 s (bands at 49 k-points) to 51 s (bands at 320 k-points) on 16 vCPUs (AMD EPYC), summing to 1.9 min.", "BoltzTraP2, band interpolation and Boltzmann transport, 2 runs (9 atoms, 14 bands): 5 s (49 irreducible k-points) and 5 s (90 irreducible k-points) on 4 vCPUs (AMD EPYC).", "Together these used 31 vCPU-minutes."]}}